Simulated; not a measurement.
{"formula": "K2PtSe2", "space_group": "Immm", "property": "orbital make-up of the electronic states", "method": {"name": "r²SCAN+rVV10, with Löwdin's projections of the states", "program": "our DFT code", "known_error": "In our tests on 61 crystals, our DFT code and VASP agreed within 0.05 eV on a centre and 1 point on a share nine times in ten, but another choice of orbitals often changes a share by 10 to 60% of itself, and typically moves a centre by 0.1 eV, or by 0.3 for an early metal's d and 0.7 for a metal's p."}, "notes": ["Our DFT code projects the states on free atoms' orbitals, made orthogonal by Löwdin's method, and our own script averages over energy, so counts and shares are approximate.", "A shell's centre is the mean energy of the middle 80% of its filled states, over all its element's atoms, and its marks are the means around their 10% and 90% points. Its count includes its share of the bonds, so a formally empty shell has one too.", "Energies are from the valence-band top, and states are counted down to −12 eV, or −17 for K 3p and Se 4p. A shell may have gaps between its marks, so its centre is a mean and needn't be a level. Weight in a distant band can pull a mark far out, and the centre too.", "The shares of the highest filled and the lowest empty state are means over any states that are degenerate with them. Those within 0.3 eV can differ, since a flatter band nearby can outweigh that state.", "The rest of the states lies in shells that aren't named, such as most elements' outer s, or in no orbital, as between the atoms. Most metals' empty p shells aren't projected on, so their neighbours' counts and shares take in part of that weight.", "These states are calculated without spin–orbit coupling, which would split Pt 5d and Se 4p.", "The remaining notes are on the crystal's structure and ground state.", "The gap in r²SCAN+rVV10 is typically 20 to 30% too narrow, by our tests."], "caution": "The crystal's structure or ground state is in some doubt; see the notes after the results.", "structure": {"cell": {"a": 3.749, "b": 7.329, "c": 9.604}, "sites": [["K", "4i", 0, 0, 0.3007], ["Pt", "2b", 0, 0.5, 0.5], ["Se", "4g", 0, 0.2229, 0]], "relaxed_in": "r²SCAN+rVV10", "starting_structure": "a calculated one from the Materials Project"}, "values": {"filled_shells": {"K 3p": {"electrons_per_atom": 6.0, "centre_eV": -14.1, "lower_mark_eV": -14.3, "upper_mark_eV": -13.8}, "Pt 5d": {"electrons_per_atom": 8.8, "centre_eV": -2.53, "lower_mark_eV": -4.7, "upper_mark_eV": -0.7}, "Se 4p": {"electrons_per_atom": 4.8, "centre_eV": -2.66, "lower_mark_eV": -5.1, "upper_mark_eV": -0.6}}, "shares_within_0.3_eV_of_the_valence_band_top_percent": {"Se 4p": 53, "Pt 5d": 42, "the rest": 5}, "shares_within_0.3_eV_of_the_conduction_band_bottom_percent": {"Se 4p": 41, "Pt 5d": 37, "the rest": 22}, "shares_of_the_highest_filled_state_percent": {"Se 4p": 56, "Pt 5d": 42, "the rest": 2}, "shares_of_the_lowest_empty_state_percent": {"Pt 5d": 38, "Se 4p": 37, "the rest": 25}}, "ground_state": {"method": "r²SCAN+rVV10", "program": "our DFT code", "energy_above_hull_meV_per_atom": 0, "magnetic_order": "none"}, "notes_on_the_results": {"notes": ["The highest energy at which K 3p holds most of the states is −13.92 eV, and the next band begins 0.15 eV above that.", "The remaining notes are on the crystal's structure and ground state.", "Learned potentials relaxed some other structures of this formula and put them higher, and DFT didn't calculate them, so one may still be lower."]}, "run_times": {"this_property": ["Our DFT code, r²SCAN+rVV10 single point with density of states (5 atoms, 8×8×8 k-mesh, 17×17×17 k-mesh for the density of states): 22 s on 16 vCPUs (AMD EPYC)."]}}